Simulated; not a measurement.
{"formula": "Ti4FeRu3", "space_group": "Pmmm", "property": "orbital make-up of the electronic states", "method": {"name": "r²SCAN, with Löwdin's projections of the states", "program": "our DFT code", "known_error": "In our tests on 61 crystals, our DFT code and VASP agreed within 0.05 eV on a centre and 1 point on a share nine times in ten, but another choice of orbitals often changes a share by 10 to 60% of itself, and typically moves a centre by 0.1 eV, or by 0.3 for an early metal's d and 0.7 for a metal's p."}, "notes": ["Our DFT code projects the states on free atoms' orbitals, made orthogonal by Löwdin's method, and our own script averages over energy, so counts and shares are approximate.", "A shell's centre is the mean energy of the middle 80% of its filled states, over all its element's atoms, and its marks are the means around their 10% and 90% points. Its count includes its share of the bonds, so a formally empty shell has one too.", "Energies are from the Fermi level, and states are counted down to −12 eV, or −17 for Ti 3d. A shell may have gaps between its marks, so its centre is a mean and needn't be a level. Weight in a distant band can pull a mark far out, and the centre too.", "Densities of states are of both spins, and are converged to about 5%, except beside narrow peaks and in dips. Those at the Fermi level are averaged over about 0.1 eV, so beside a steep edge they take in its tail.", "The rest of the states lies in shells that aren't named, such as most elements' outer s, or in no orbital, as between the atoms. Most metals' empty p shells aren't projected on, so their neighbours' counts and shares take in part of that weight.", "The remaining notes are on the crystal's structure and ground state.", "r²SCAN puts the magnetic metals Cr, Fe and Co too low in energy beside many of their compounds, so one that has been made can seem unstable, most of all where that element is among its competing phases.", "A non-collinear magnetic order, of which none was calculated, may be lower.", "r²SCAN can give a metal moments that are too large, or that the real one lacks, and can choose the wrong order."], "values": {"filled_shells": {"Ti 3d": {"electrons_per_atom": 2.8, "centre_eV": -2.57, "lower_mark_eV": -4.4, "upper_mark_eV": -0.9}, "Fe 3d": {"electrons_per_atom": 6.9, "centre_eV": -1.87, "lower_mark_eV": -3.3, "upper_mark_eV": -0.9}, "Ru 4d": {"electrons_per_atom": 7.4, "centre_eV": -3.02, "lower_mark_eV": -4.5, "upper_mark_eV": -1.5}}, "states_at_the_fermi_level_per_eV_per_atom": 0.25, "mean_states_per_eV_per_atom_in_ranges_from_the_fermi_level": {"−1.5 to 0 eV": 0.72, "−0.3 to 0 eV": 0.25, "0 to 0.3 eV": 0.3, "0 to 1.5 eV": 1.13}, "shares_at_the_fermi_level_percent": {"Ti 3d": 49, "Ru 4d": 15, "Fe 3d": 13, "the rest": 23}, "states_at_the_fermi_level_per_eV_per_atom_of_its_element": {"Ti 3d": 0.25, "Fe 3d": 0.25, "Ru 4d": 0.1}}, "structure": {"cell": {"a": 3.054, "b": 4.299, "c": 8.582}, "sites": [["Ti", "1a", 0, 0, 0], ["Ti", "1c", 0, 0, 0.5], ["Ti", "2r", 0, 0.5, 0.2433], ["Fe", "1f", 0.5, 0.5, 0], ["Ru", "1h", 0.5, 0.5, 0.5], ["Ru", "2s", 0.5, 0, 0.2475]], "relaxed_in": "r²SCAN", "starting_structure": "a calculated one from the Alexandria database"}, "ground_state": {"method": "r²SCAN", "program": "our DFT code", "energy_above_hull_meV_per_atom": 11, "magnetic_order": "antiferromagnetic"}, "notes_on_the_results": {"notes": ["Within 1.5 eV of the Fermi level the density of states, per eV and atom and averaged over about 0.1 eV, is highest (2.37) at +1.40 eV. Within 1.5 eV of the Fermi level it is lowest (0.25) at −0.10 eV."]}, "run_times": {"this_property": ["Our DFT code, r²SCAN single point with density of states, 2 runs (16 atoms, 288 k-points, 1,260-point k-mesh for the density of states, spin-polarised): 2.0 to 3.0 min each on 16 vCPUs."]}}